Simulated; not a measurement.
{"formula": "Sr6In2P", "space_group": "P2_1/c", "property": "plasma frequency and Fermi velocity", "method": {"name": "r²SCAN", "program": "The DFT code and BoltzTraP2 26.3.1", "known_error": "In our tests on 28 metals, its plasma frequencies missed the measured ones by 13% in the median and were mostly too high, most of all in the magnets Fe and FeSn, at 1.7 and 2.6 times the measured."}, "notes": ["BoltzTraP2 interpolated the bands from 1574 irreducible k-points. The sums over the Fermi surface are at 300 K, without spin–orbit coupling. The plasma frequency is Drude's, unscreened. All electrons are taken to have one mean free path λ, which isn't calculated. Correlations that make electrons heavier are left out.", "These are the figures of the magnetic order that is given, and can change much with that order."], "caution": "The crystal's structure or ground state is in some doubt; see the notes after the results.", "values": {"plasma_frequency_eV": 1.12, "rms_fermi_velocity_1e5_m_per_s": 2.6, "resistivity_times_mean_free_path_1e-16_ohm_m2": 109, "lowest_plasma_frequency_eV": 0.89, "highest_plasma_frequency_eV": 1.35, "resistivity_times_mean_free_path_along_best_axis_1e-16_ohm_m2": 76.4, "resistivity_times_mean_free_path_along_worst_axis_1e-16_ohm_m2": 167, "spin_polarisation_of_current_percent": 31}, "structure": {"cell": {"a": 7.546, "b": 10.65, "c": 10.919, "beta": 124.01}, "sites": [["Sr", "4e", 0.1821, 0.0376, 0.3167], ["Sr", "4e", 0.2075, 0.7503, 0.0702], ["Sr", "4e", 0.3589, 0.1358, 0.0333], ["In", "4e", 0.2721, 0.0735, 0.6741], ["P", "2a", 0, 0, 0]], "relaxed_in": "r²SCAN", "starting_structure": "a calculated one from the Alexandria database"}, "ground_state": {"method": "r²SCAN", "program": "dft", "energy_above_hull_meV_per_atom": 67, "magnetic_order": "ferromagnetic", "kind_of_order_is_decided_in_this_method": false}, "notes_on_the_results": {"notes": ["The plasma frequency is 1.35 eV at 7° from a, 1.07 along b and 0.89 at 7° from the normal to the ab plane, with a root mean square of 1.12.", "The resistivity times λ is 76.4 × 10⁻¹⁶ Ω m² at 3° from a, 119 along b and 167 at 3° from the normal to the ab plane, with a harmonic mean of 109.", "The mean plasma frequency is 0.91 eV for the majority spin and 0.66 eV for the minority spin, which add in squares. In these sums the two spins have 0.24 and 0.05 states per eV and atom, with root-mean-square velocities of 2.29 and 3.81 × 10⁵ m/s. With one relaxation time, the current's spin polarisation is 31%, in favour of the majority spin.", "The remaining notes are on the crystal's structure and ground state.", "DFT often gives a metal weak moments that the real one lacks, so this one's may not be real."]}, "run_times": {"this_property": ["r²SCAN single point with band energies, 10 runs (18 atoms, 120 k-points, spin-polarised): from 54 s (bands at 93 k-points) to 6.3 min (bands at 320 k-points) on 16 vCPUs, summing to 33 min.", "BoltzTraP2, band interpolation and Boltzmann transport, 5 runs (18 atoms): from 3 s (15 bands, 40 irreducible k-points) to 13 s (16 bands, 1,574 irreducible k-points) on 4 vCPUs (AMD EPYC), summing to 26 s.", "Together these used 8.8 vCPU-hours."]}}